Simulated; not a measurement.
{"formula": "EuNi2Si2N", "space_group": "I4/mmm", "property": "Mössbauer parameters", "of": {"nucleus": "151Eu"}, "method": {"name": "r²SCAN", "program": "dft", "known_error": "In our tests its isomer shifts missed 26 measured ones by 1.3 mm/s on average, of a range of 14."}, "notes": ["The parameters are for atoms at rest. Velocities are for the γ ray of 21.54 keV. The coupling is eQVzz, for the ground level's tabulated quadrupole moment Q of +903 mb (Stone, IAEA, INDC(NDS)-0833, 2021).", "The isomer shift is against EuF₃, from the density at the nucleus by a straight line that is fitted to the measured shifts of 26 sites. It spreads the shifts of Eu(II) about half as widely again as they are measured. For Eu(III) it has held only in oxides and a fluoride. Beside Cl and Br, r²SCAN left that ion partly divalent, and its shift 4 mm/s too low. We haven't compared this nucleus's calculated couplings with measured ones.", "Spin–orbit coupling is left out, which can move the gradients at and beside Eu. In our tests it moved some heavy elements' by next to nothing, and Bi's in Bi₂Se₃ by over half.", "The gradients are those of the magnetic state, whose order, uneven filling of the orbitals or slight distortion can give a site a gradient or an asymmetry that the structure's symmetry forbids.", "In a metal, Eu that is really trivalent or of intermediate valence can come out too nearly divalent, with a shift that is several mm/s too low.", "The remaining notes are on the crystal's structure and ground state.", "r²SCAN puts Eu's filled 4f levels too high, which narrows the gap of a compound of divalent Eu or closes it, and its volume can be 5% too small. It also binds trivalent Eu too weakly, by about 0.6 eV for each Eu atom beyond its usual error, in our test against measurement.", "r²SCAN can choose the wrong magnetic order in a metal."], "caution": "The crystal's structure or ground state is in some doubt; see the notes after the results.", "values": {"sites": {"Eu": {"isomer_shift_mm_per_s": -9.3, "quadrupole_coupling_mm_per_s": 7.7, "Vzz_1e21_V_per_m2": 6.13, "asymmetry": 0.01, "Vzz_axis": "along c"}}}, "structure": {"cell": {"a": 3.765, "c": 11.88}, "sites": [["Eu", "2a", 0, 0, 0], ["Ni", "4d", 0, 0.5, 0.25], ["Si", "4e", 0, 0, 0.3546], ["N", "2b", 0, 0, 0.5]], "relaxed_in": "r²SCAN", "starting_structure": "a calculated one, made by putting other elements into a structure from the Materials Project or the Crystallography Open Database and relaxing it with the learned potential PET-OMat"}, "ground_state": {"method": "r²SCAN", "program": "dft", "energy_above_hull_meV_per_atom": 6, "magnetic_order": "antiferromagnetic", "kind_of_order_is_decided_in_this_method": false}, "notes_on_the_results": {"notes": ["No hyperfine field is given, since in our tests at Eu and Gd its contact part was 3 to 8 times the whole measured field.", "The remaining notes are on the crystal's structure and ground state.", "The magnetic order is undecided, since the lowest states are too close to rank with confidence."]}, "run_times": {"this_property": ["r²SCAN single point with electric field gradients, 2 runs (12 atoms, spin-polarised): 52 s (540 k-points) and 98 s (1,152 k-points) on 16 vCPUs (Intel Xeon)."]}}